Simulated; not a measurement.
{"formula": "RbUS3", "space_group": "Pm-3m", "property": "refractive index and optical absorption", "method": {"name": "r²SCAN+rVV10 by independent particles, moved to HSE06's gap, without excitons, local fields, phonons or spin–orbit coupling", "program": "dft", "known_error": "We have no test on magnets, and in our tests on 54 other crystals with direct gaps over 1.2 eV, it missed the refractive index measured below the gap by 3% on average."}, "notes": ["In a magnet one shift for all transitions is crude, and those within an ion's own shell, which colour many such crystals, are missing. With uranium, spin–orbit coupling could lower the edge by anything from almost nothing to about 1.2 eV, and no value from this spectrum is corrected for that. If p, d or f levels of uranium form a band edge, spin–orbit coupling mixes them, which can brighten a weak or forbidden transition, though not one that parity forbids. r²SCAN+rVV10 misplaces the f levels of uranium, so the transitions from or to them are unreliable.", "Spin–orbit coupling, which is left out, splits a partly filled f shell, and may change the gap and this spectrum markedly.", "The onsets share the error of HSE06's gap. We have no test on such magnets, and in our tests on four magnetic dioxides of actinides HSE06 missed the measured gap by 0.3 eV on average.", "The remaining notes are on the crystal's structure and ground state.", "A partly filled 5f shell has several states in r²SCAN, and a calculation can end in one that is up to 0.1 eV per atom above the lowest, with another gap and another ranking of the magnetic orders.", "The ground state's moments on uranium are the spins alone, without the orbital moments that spin–orbit coupling brings. The real moments on uranium, and their order, may be quite different, or they may vanish.", "r²SCAN puts the filled 5f levels of uranium too high and the empty ones too low, so the real gap may be much wider than r²SCAN's.", "r²SCAN+rVV10 can choose the wrong magnetic order, or give one to a crystal that really has none."], "caution": "Some of these results are doubtful; see the notes after them.", "values": {"refractive_index_at_long_wavelengths": 2.81, "electronic_permittivity": 7.9, "refractive_index_at_589_nm": 2.79, "abbe_number": null, "onset_of_direct_absorption_at_1_per_μm_eV": 1.58, "onset_above_band_gap_eV": 0.0, "onset_of_direct_absorption_at_10_per_μm_eV": 1.71, "direct_absorption_at_589_nm_per_μm": 28, "efficiency_of_an_ideal_solar_cell_0.5_μm_thick_by_direct_absorption_percent": 30.7}, "structure": {"cell": {"a": 5.185}, "sites": [["Rb", "1a", 0, 0, 0], ["U", "1b", 0.5, 0.5, 0.5], ["S", "3c", 0, 0.5, 0.5]], "relaxed_in": "r²SCAN+rVV10", "starting_structure": "a calculated one from the Alexandria database"}, "ground_state": {"method": "r²SCAN+rVV10", "program": "dft", "energy_above_hull_meV_per_atom": 0, "magnetic_order": "antiferromagnetic"}, "notes_on_the_results": {"notes": ["Every transition is moved up by 0.57 eV, which makes the least direct gap 1.58 eV, as in HSE06. That is also its band gap.", "The transition across r²SCAN+rVV10's least direct gap is weak: its Kane energy 2|p|²/m is 0.83 eV, as a mean over polarisations. Several states lie at each end, and the Kane energy is summed over those at one end. The first transition at that point whose mean Kane energy is 1 eV or more lies 0.37 eV higher.", "Up to 9 eV, the mean ε₂, smoothed by 0.1 eV, has 5 peaks, of which the lowest in energy and the most prominent are 8.9 at 1.9 eV, 7.9 at 4.3 eV, 4.8 at 5.7 eV and 5.0 at 8.3 eV.", "Light of 589 nm lies above the direct gap, so the index there is the real part of a complex one, which we haven't tested and which can change fast with the wavelength. The index doesn't rise from 656 nm to 486, where it is 3.25 and 2.40, so it has no Abbe number.", "Sunlight (AM1.5G) offers 26.2 mA/cm² above the band gap of 1.58 eV, of which a film 500 nm thick on a mirror, with no reflection at its front, absorbs 26.0. With only the radiative loss of a perfect absorber with that gap, a film's efficiency would be 30.7%."]}, "run_times": {"this_property": ["HSE06 single point with band energies, 2 runs (10 atoms, 3×3×3 k-mesh, bands at 3 k-points, spin-polarised): 1.7 to 3.0 min each on 16 vCPUs (Intel Xeon).", "PBEsol+U single point, 3 runs (10 atoms, 2×2×2 k-mesh, spin-polarised): 9 to 44 s each on 4 vCPUs (Intel Xeon), summing to 66 s.", "PBEsol+U search for the lowest filling of the orbitals (10 atoms, 2×2×2 k-mesh, spin-polarised, light settings): 3.4 min on 4 vCPUs (Intel Xeon).", "r²SCAN+rVV10 single point with independent-particle optics, 2 runs (10 atoms, 5×5×5 k-mesh, spin-polarised): 54 s (1 k-point for the optics, 40 empty bands) and 6.5 min (74 empty bands, k·p interpolation between the k-points) on 4 vCPUs (Intel Xeon).", "Together these used 2.1 vCPU-hours."]}}